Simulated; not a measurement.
{"material": "amorphous SiO₂/largely crystalline HfO₂ with an oxide layer of Eu, at 3.6×10¹⁴ cations/cm²", "family": "thinner and thicker dipole layers between amorphous silica and largely crystalline hafnia", "design": {"dopant": "Eu", "codopant": null, "share": 50, "cations": 4}, "added_cations_1e14_per_cm2": {"Eu": 3.63}, "method": "Learned potentials made this structure. NEP89 quenched the two films, and PET-MAD relaxed them, and then, with every mass set to 25 u, melted the middle of the stack at 5000 K, held it at 3200 K for 4.5 ps, cooled it to 1400 K in 9 ps and then to 100 K, and relaxed it. r²SCAN in VASP at 420 eV (PAW, Γ point, dipole correction) then relaxed it for up to 12 steps, towards 0.12 eV/Å. Atoms tagged 0 stayed where the potentials put them, and those tagged 2 moved as one body. A threshold shift is the vacuum step of a blank, which is the same stack with a layer of HfO₂, less this stack's. The learned potential is poor for open 4f shells, so it melted Y in place of Eu, and only the DFT relaxation tells the two apart. There Eu is trivalent, with its 4f electrons held in the core, so their levels are left out of the gap. Our DFT code has no PAW file of Eu, Gd or Yb with 4f in the core, so VASP calculated these cells. The undoped ones are our DFT code's. The blank's layer has as many cations as this one. What HSE06 adds to the blank is taken from a blank with eight. No cell was tested for whether bonds still join the silica to the hafnia.", "check_against_measurements": "At this dose the method failed its check. With La, Al and Y, mean shifts from the blank were 0.165 V off, where predicting no shift gives 0.166, though the three came out in the measured order. From the stack with no layer, which wasn't the check's zero, they were 0.05 V off. The measured values were interpolated or scaled from other doses, and the other elements and quantities are unchecked at this one. No measured shift was compared for Eu.", "limits": "There is no silicon channel, gate metal or fixed charge, and the layer was put at the interface by hand. The potentials have no explicit long-range electrostatics. PET-MAD's energies favour large dipoles more than r²SCAN's do, so it probably exaggerates differences between layers. The slab's free faces can set its gap. The melt's height is fixed by an assumed volume for each oxide, which the added thickness mostly repeats.", "note": "This is one small glass. Its step scatters from glass to glass by 0.6 to 1.2 V, depending on the layer, so only the mean of many is a prediction. A state's shares are of its weight inside VASP's PAW spheres, and another division would give other shares.", "zero_of_the_shifts": "The blank only adds HfO₂ to HfO₂, which should shift nothing, yet its vacuum step lies 0.21 ± 0.05 V from that of the stack with no layer, for an unknown cause. So the zero of these shifts is unsure by about that much, and those from the blank were mostly more negative than the measured ones.", "threshold_shift_of_all_cells_V": {"mean": -0.26, "standard_error": 0.078, "cells": 127, "mean_from_the_stack_with_no_layer": -0.049}, "r2SCAN": {"vacuum_step_hafnia_less_silica_eV": -1.675, "slab_gap_eV": 3.988, "highest_filled_state_shares": {"O": 0.89, "Si": 0.0, "Hf": 0.0, "Eu": 0.1}, "lowest_empty_state_shares": {"O": 0.13, "Si": 0.0, "Hf": 0.86, "Eu": 0.0}, "threshold_shift_V": 0.037, "largest_force_left_eV_per_angstrom": 0.435, "dopants": {"Eu": {"effective_coordination_number": 4.8, "oxygen_bond_angstrom": 2.285, "share_of_its_oxygens_on_Si": 0.6, "share_of_its_oxygens_on_Hf": 0.7}}, "Si_O_Si_bridges": 40, "oxygens_on_one_Si": 16, "O_O_bonds": 0}, "HSE06_on_that_structure": {"slab_gap_eV": 5.163}, "structure_from_the_learned_potentials": {"cell_angstrom": [10.5, 10.5, 28.0], "elements": "O O Si O Si O Si O O O O Si O Si O O Si O O O O O O Si O O O O Si O O O Si Si Si O O Si O O Si O Si O O Si Si O O Si O Si Si O Si Si O O O O O O O O O O O Si O O Si Si O O Hf Hf O O O Hf Hf O O O O Hf Hf O Hf O Hf Hf O O O O O O O Hf Hf O O O O O O O O O Hf Hf O O O Hf Hf O O Hf O Hf O O O O Hf O Hf Hf O Hf Hf O O O O O Hf O Hf O O O Eu O O Eu O O Eu O O Eu", "tags": "0000110011101101010100000011000010000101101100111010111101000110010010101112212211121221222121112122111121111221121212222122211122211222121212211111111111", "positions_angstrom": [[2.664, 7.051, 7.631], [5.564, 3.476, 8.103], [6.219, 0.589, 7.133], [2.446, 10.055, 9.043], [7.242, 6.14, 16.66], [8.306, 10.404, 10.358], [6.163, 3.412, 6.602], [1.375, 8.033, 5.598], [5.613, 8.814, 11.007], [6.765, 6.621, 10.24], [9.101, 6.14, 13.803], [8.824, 4.387, 7.42], [5.599, 6.871, 12.596], [4.141, 3.15, 12.113], [7.292, 1.156, 8.245], [0.453, 6.177, 11.924], [5.41, 6.345, 6.109], [4.142, 6.918, 10.076], [6.736, 7.254, 5.799], [0.307, 10.35, 10.311], [0.376, 8.959, 7.85], [8.032, 5.595, 8.1], [9.531, 3.603, 8.66], [0.558, 3.048, 8.682], [3.46, 4.846, 8.681], [6.916, 9.828, 6.398], [5.604, 2.52, 12.6], [5.856, 0.681, 10.716], [0.179, 8.973, 6.252], [4.008, 6.889, 5.415], [3.392, 2.081, 8.703], [5.607, 4.732, 5.785], [0.142, 5.652, 13.427], [7.649, 8.38, 6.59], [3.836, 6.4, 8.558], [9.908, 4.815, 6.28], [5.872, 1.86, 6.136], [9.563, 10.118, 11.331], [5.21, 6.528, 7.707], [1.144, 7.969, 10.148], [7.109, 2.927, 12.172], [7.77, 8.082, 8.2], [5.457, 7.22, 11.01], [9.339, 6.755, 9.916], [9.162, 8.438, 5.952], [3.307, 0.58, 8.08], [7.925, 6.785, 9.146], [9.847, 0.569, 12.614], [8.054, 2.358, 13.469], [0.934, 4.253, 6.174], [0.348, 8.649, 16.893], [4.21, 3.451, 8.966], [7.244, 1.052, 9.919], [2.914, 2.124, 12.319], [1.052, 9.337, 9.27], [5.759, 10.099, 11.968], [0.987, 2.714, 5.552], [4.512, 3.486, 10.549], [1.383, 4.032, 7.704], [1.86, 5.415, 5.541], [4.829, 0.07, 7.829], [0.967, 2.977, 10.21], [7.659, 2.421, 10.721], [2.594, 0.757, 6.625], [7.766, 3.491, 6.621], [7.487, 4.488, 12.367], [0.278, 0.039, 5.745], [2.464, 6.873, 6.011], [4.61, 10.064, 13.13], [0.528, 1.597, 7.934], [10.406, 7.318, 10.951], [1.073, 1.298, 6.404], [2.83, 7.077, 17.82], [1.174, 6.296, 14.441], [9.617, 5.308, 18.118], [2.506, 8.73, 22.165], [1.036, 8.732, 20.771], [6.725, 0.598, 15.401], [9.007, 8.741, 20.564], [2.508, 1.728, 22.164], [6.208, 0.223, 17.257], [4.972, 0.013, 18.978], [8.186, 7.058, 17.648], [1.36, 10.481, 22.585], [7.176, 9.988, 12.84], [2.507, 5.226, 22.162], [10.424, 3.479, 21.049], [8.415, 4.952, 16.372], [7.761, 5.231, 22.149], [3.805, 6.978, 22.534], [5.17, 6.98, 21.059], [3.415, 1.604, 18.468], [3.804, 10.479, 22.54], [9.838, 3.4, 18.757], [8.791, 9.077, 14.785], [2.493, 10.146, 18.228], [9.007, 1.73, 20.567], [4.487, 3.459, 18.761], [1.039, 5.228, 20.766], [5.168, 10.48, 21.061], [1.535, 7.096, 16.224], [10.291, 0.016, 18.833], [7.859, 10.043, 18.145], [3.941, 4.924, 16.373], [3.753, 8.734, 20.579], [6.662, 6.884, 15.352], [3.288, 7.726, 15.023], [4.878, 9.212, 16.691], [3.825, 4.479, 12.958], [6.282, 8.731, 20.765], [5.171, 3.479, 21.058], [8.403, 0.401, 14.404], [0.646, 5.52, 17.003], [6.285, 1.728, 20.772], [5.08, 7.13, 18.994], [10.426, 6.98, 21.047], [3.888, 8.719, 18.463], [9.058, 6.983, 22.517], [6.614, 10.478, 22.583], [7.76, 8.731, 22.15], [9.01, 5.232, 20.564], [1.011, 0.262, 16.892], [1.36, 3.48, 22.585], [9.056, 10.483, 22.527], [3.756, 1.727, 20.578], [7.134, 2.081, 17.761], [8.232, 4.298, 14.209], [2.156, 10.401, 15.309], [7.762, 1.729, 22.155], [10.422, 10.483, 21.052], [3.805, 3.475, 22.534], [8.974, 1.603, 18.298], [3.87, 9.582, 14.923], [6.285, 5.231, 20.764], [6.615, 3.483, 22.58], [1.363, 6.977, 22.58], [9.629, 1.076, 16.362], [9.055, 3.482, 22.52], [9.341, 8.666, 18.355], [3.756, 5.226, 20.578], [4.188, 5.464, 18.256], [1.038, 1.731, 20.77], [6.616, 6.982, 22.578], [4.518, 1.461, 16.819], [4.626, 5.804, 14.343], [6.186, 5.308, 17.579], [10.309, 7.003, 19.02], [7.683, 7.811, 13.533], [1.715, 1.986, 17.603], [9.569, 8.508, 11.791], [5.641, 3.319, 16.572], [10.428, 4.027, 13.486], [6.347, 4.274, 14.819], [0.853, 2.352, 12.165]]}, "structure_after_r2SCAN": {"cell_angstrom": [10.5, 10.5, 28.0], "elements": "O O Si O Si O Si O O O O Si O Si O O Si O O O O O O Si O O O O Si O O O Si Si Si O O Si O O Si O Si O O Si Si O O Si O Si Si O Si Si O O O O O O O O O O O Si O O Si Si O O Hf Hf O O O Hf Hf O O O O Hf Hf O Hf O Hf Hf O O O O O O O Hf Hf O O O O O O O O O Hf Hf O O O Hf Hf O O Hf O Hf O O O O Hf O Hf Hf O Hf Hf O O O O O Hf O Hf O O O Eu O O Eu O O Eu O O Eu", "tags": "0000110011101101010100000011000010000101101100111010111101000110010010101112212211121221222121112122111121111221121212222122211122211222121212211111111111", "positions_angstrom": [[2.664, 7.051, 7.631], [5.564, 3.476, 8.103], [6.219, 0.589, 7.133], [2.446, 10.055, 9.043], [7.15, 6.076, 16.383], [8.303, 10.41, 10.327], [6.163, 3.412, 6.602], [1.375, 8.033, 5.598], [5.552, 8.94, 10.802], [6.788, 6.69, 10.216], [9.44, 6.252, 13.83], [8.824, 4.387, 7.42], [5.602, 7.057, 12.483], [4.281, 3.212, 12.064], [7.292, 1.156, 8.245], [0.562, 6.134, 11.783], [5.41, 6.345, 6.109], [4.129, 6.946, 10.057], [6.736, 7.254, 5.799], [0.311, 10.347, 10.296], [0.376, 8.959, 7.85], [8.032, 5.595, 8.1], [9.531, 3.603, 8.66], [0.558, 3.048, 8.682], [3.46, 4.846, 8.681], [6.916, 9.828, 6.398], [5.793, 2.734, 12.552], [5.884, 0.81, 10.688], [0.179, 8.973, 6.252], [4.008, 6.889, 5.415], [3.392, 2.081, 8.703], [5.607, 4.732, 5.785], [0.424, 5.663, 13.32], [7.649, 8.38, 6.59], [3.836, 6.4, 8.558], [9.908, 4.815, 6.28], [5.872, 1.86, 6.136], [9.554, 10.075, 11.279], [5.21, 6.528, 7.707], [1.193, 7.98, 10.122], [7.287, 3.104, 12.031], [7.77, 8.082, 8.2], [5.468, 7.342, 10.896], [9.387, 6.754, 9.848], [9.162, 8.438, 5.952], [3.307, 0.58, 8.08], [7.955, 6.79, 9.128], [9.812, 0.467, 12.602], [8.25, 2.485, 13.287], [0.934, 4.253, 6.174], [0.277, 8.789, 16.369], [4.21, 3.451, 8.966], [7.284, 1.101, 9.888], [3.141, 2.102, 12.313], [1.06, 9.341, 9.252], [5.756, 10.153, 11.849], [0.987, 2.714, 5.552], [4.607, 3.516, 10.509], [1.383, 4.032, 7.704], [1.86, 5.415, 5.541], [4.829, 0.07, 7.829], [1.021, 2.956, 10.208], [7.75, 2.486, 10.606], [2.594, 0.757, 6.625], [7.766, 3.491, 6.621], [7.798, 4.637, 12.164], [0.278, 0.039, 5.745], [2.464, 6.873, 6.011], [4.605, 10.171, 12.999], [0.528, 1.597, 7.934], [10.455, 7.296, 10.884], [1.073, 1.298, 6.404], [2.805, 7.064, 17.422], [1.673, 6.273, 14.128], [9.636, 5.362, 17.71], [2.501, 8.764, 21.596], [1.031, 8.767, 20.202], [6.646, 1.071, 15.023], [9.001, 8.776, 19.995], [2.503, 1.762, 21.595], [6.251, 0.26, 16.789], [4.939, 0.074, 18.423], [8.11, 7.023, 17.352], [1.355, 10.516, 22.016], [7.168, 9.98, 12.713], [2.502, 5.26, 21.593], [10.419, 3.514, 20.48], [8.409, 4.958, 16.112], [7.756, 5.266, 21.58], [3.8, 7.013, 21.965], [5.165, 7.015, 20.49], [3.395, 1.609, 17.924], [3.799, 10.514, 21.97], [9.863, 3.44, 18.294], [8.385, 9.236, 15.022], [2.551, 10.107, 17.422], [9.002, 1.765, 19.998], [4.408, 3.398, 18.197], [1.034, 5.263, 20.197], [5.163, 10.515, 20.492], [1.501, 7.24, 15.922], [10.258, 0.067, 18.305], [7.835, 10.163, 17.77], [3.912, 4.936, 15.923], [3.748, 8.769, 20.009], [6.51, 6.97, 15.217], [3.028, 8.281, 14.936], [5.023, 9.259, 16.216], [3.834, 4.549, 12.836], [6.277, 8.766, 20.196], [5.166, 3.514, 20.489], [8.339, 0.509, 14.197], [0.562, 5.589, 16.472], [6.279, 1.763, 20.203], [5.089, 7.138, 18.432], [10.42, 7.015, 20.478], [3.948, 8.716, 17.864], [9.052, 7.018, 21.948], [6.609, 10.513, 22.014], [7.754, 8.766, 21.581], [9.005, 5.267, 19.994], [0.916, 0.384, 16.406], [1.355, 3.515, 22.016], [9.05, 10.518, 21.958], [3.751, 1.762, 20.009], [7.049, 2.147, 17.378], [8.491, 4.394, 14.032], [1.887, 10.915, 14.685], [7.757, 1.764, 21.585], [10.417, 10.518, 20.482], [3.799, 3.51, 21.965], [8.893, 1.69, 17.862], [3.707, 10.134, 14.754], [6.279, 5.266, 20.195], [6.61, 3.518, 22.01], [1.358, 7.012, 22.011], [9.552, 1.249, 15.909], [9.05, 3.516, 21.951], [9.249, 8.714, 17.762], [3.751, 5.261, 20.009], [4.177, 5.426, 17.788], [1.033, 1.766, 20.2], [6.611, 7.017, 22.009], [4.334, 1.327, 16.144], [4.302, 6.161, 14.08], [6.137, 5.148, 17.233], [10.342, 7.13, 18.462], [7.69, 7.805, 13.488], [1.656, 2.027, 17.229], [9.594, 8.468, 11.739], [5.608, 3.27, 15.871], [10.649, 4.055, 13.409], [6.584, 4.543, 14.474], [1.005, 2.223, 12.198]]}, "run_times": ["melt and quench of 2 cells with the learned potential PET-MAD, 64 runs (154 atoms): 1,886 to 5,614 s each on 4 vCPUs (AMD EPYC, Intel Xeon).", "r²SCAN relaxation in VASP, 127 runs (154 atoms): 874 to 3,984 s each on 16 vCPUs (AMD EPYC, Intel Xeon).", "HSE06 single point in VASP, 4 runs (154 atoms): 1,485 to 1,872 s each on 16 vCPUs (AMD EPYC, Intel Xeon)."]}